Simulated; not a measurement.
{"formula": "C18H15IO2S", "space_group": "P2_1", "property": "Bader charges", "method": {"name": "r²SCAN+rVV10, with Bader's analysis of the density", "program": "our DFT code", "known_error": "In our tests on over 100 crystals, our DFT code's and VASP's mean charges of an element differed by 0.01 e in the median, and by about 0.3 e at most, in perchlorates, where our DFT code's match a calculation with all the electrons."}, "notes": ["Sites are numbered by element in the order of the structure's list, and are given only where an element's atoms differ by 0.05 e or more.", "A Bader charge is not an oxidation state: in a salt it's usually smaller, and in an alloy it also counts how the atoms share the space.", "Our own script averages the atoms' charges, and gives any maximum of the density on a bond between two like atoms of a non-metal or metalloid to those atoms.", "The values leave out spin–orbit coupling.", "The remaining notes are on the crystal's structure and ground state.", "In a crystal of molecules, the gap in r²SCAN+rVV10 was typically 35 to 45% narrower than by G₀W₀ in our tests."], "values": {"mean_charges_e": {"C": 0.07, "H": 0.06, "O": -1.2, "S": 0.22, "I": 0.11}, "charges_of_unlike_sites_e": {"C1": 0.03, "C2": -0.28, "C3": -0.04, "C4": 0.0, "C5": 0.08, "C6": -0.04, "C7": -0.03, "C8": -0.23, "C9": 0.01, "C10": -0.02, "C11": -0.04, "C12": 0.42, "C13": -0.01, "C14": -0.27, "C15": -0.01, "C16": 1.63, "C17": 0.02, "C18": -0.01, "H1": 0.08, "H2": 0.07, "H3": 0.0, "H4": 0.03, "H5": 0.04, "H6": 0.05, "H7": 0.1, "H8": -0.01, "H9": 0.04, "H10": 0.05, "H11": 0.08, "H12": 0.08, "H13": 0.06, "H14": 0.09, "H15": 0.08, "O1": -1.16, "O2": -1.24}, "mean_basin_volumes_Å3": {"C": 10.0, "H": 6.6, "O": 15.5, "S": 26.3, "I": 45.6}}, "structure": {"cell": {"a": 9.942, "b": 8.391, "c": 10.367, "beta": 116.36}, "sites": [["C", "2a", 0.0132, 0, 0.2773], ["C", "2a", 0.0397, 0.603, 0.8359], ["C", "2a", 0.0612, 0.4158, 0.5254], ["C", "2a", 0.0765, 0.5046, 0.6456], ["C", "2a", 0.1471, 0.8933, 0.3164], ["C", "2a", 0.1624, 0.4372, 0.4687], ["C", "2a", 0.1682, 0.8404, 0.1855], ["C", "2a", 0.1968, 0.6142, 0.7061], ["C", "2a", 0.2249, 0.1703, 0.9007], ["C", "2a", 0.2423, 0.1209, 0.7813], ["C", "2a", 0.2811, 0.5463, 0.5302], ["C", "2a", 0.2925, 0.9734, 0.4204], ["C", "2a", 0.299, 0.6357, 0.6493], ["C", "2a", 0.3196, 0.2881, 0.9893], ["C", "2a", 0.3545, 0.1872, 0.7519], ["C", "2a", 0.3767, 0.1378, 0.6256], ["C", "2a", 0.4313, 0.3561, 0.9613], ["C", "2a", 0.4486, 0.3043, 0.8424], ["H", "2a", 0.0042, 0.1227, 0.0872], ["H", "2a", 0.0292, 0.83, 0.5224], ["H", "2a", 0.0642, 0.7906, 0.1032], ["H", "2a", 0.1303, 0.7871, 0.3689], ["H", "2a", 0.1497, 0.3665, 0.3763], ["H", "2a", 0.1382, 0.1174, 0.9233], ["H", "2a", 0.1679, 0.0311, 0.7106], ["H", "2a", 0.1997, 0.9412, 0.1376], ["H", "2a", 0.2571, 0.7513, 0.2163], ["H", "2a", 0.3162, 0.0765, 0.3696], ["H", "2a", 0.3603, 0.5618, 0.4855], ["H", "2a", 0.3868, 0.8905, 0.4543], ["H", "2a", 0.3905, 0.7202, 0.6968], ["H", "2a", 0.4652, 0.8553, 0.1819], ["H", "2a", 0.5034, 0.4486, 0.0304], ["O", "2a", 0.2781, 0.0266, 0.5462], ["O", "2a", 0.4737, 0.1915, 0.5969], ["S", "2a", 0.1964, 0.7082, 0.8549], ["I", "2a", 0.2941, 0.3671, 0.1693]], "relaxed_in": "r²SCAN+rVV10", "starting_structure": "a measured one from the Crystallography Open Database"}, "ground_state": {"method": "r²SCAN+rVV10", "program": "our DFT code", "energy_above_hull_meV_per_atom": 175, "magnetic_order": "none"}, "run_times": {"this_property": ["Our DFT code, r²SCAN+rVV10 single point with Bader charges (74 atoms, 60 k-points): 2.0 min on 16 vCPUs (Intel Xeon)."]}}